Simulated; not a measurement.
{"formula": "Hf3IrAu2Al3", "space_group": "P-62m", "property": "relaxed structure and formation energy", "method": {"name": "r²SCAN", "program": "our DFT code", "known_error": "On alloys and other crystals with few anions or none in our tests, it missed measured formation enthalpies by 0.05 eV per atom and volumes by 1.5% on average. Its competing phases and elements may have used any of our builds. Put on one zero, their energies agreed within 0.13 meV per atom in nine of ten, but about one magnetic run in fifty ended in another state."}, "notes": ["A learned potential took the relaxation's first steps, and DFT finished it. No distortion of lower symmetry was looked for, except any that an order of spins or orbitals brings, so the crystal may be unstable against one.", "The values with spin–orbit coupling rest on a further run, with no atom moved. All the others leave it out. In our tests on six compounds, our DFT code and VASP differed by 0.01 eV per atom on average in the coupling's effect on the formation energy.", "The hull is built from a list of measured and predicted phases of these elements, in the same method. Most of those were relaxed by a learned potential and then loosely by DFT, which in a few left the potential's cell as it was.", "In our tests the cohesive energies of 22 transition metals missed by 0.4 eV per atom on average, and a compound carries its elements' errors in proportion.", "The states at the Fermi level are averaged over about 0.1 eV.", "The formation energy is relative to hcp Hf, fcc Ir, fcc Au and fcc Al.", "Our list of phases has no other structure of this formula, so none was compared."], "structure": {"cell": {"a": 6.705, "c": 4.104}, "sites": [["Hf", "3f", 0.4095, 0, 0], ["Ir", "1a", 0, 0, 0], ["Au", "2d", "1/3", "2/3", 0.5], ["Al", "3g", 0.7595, 0, 0.5]], "relaxed_in": "r²SCAN", "before_relaxation": {"source": "a calculated one from the Open Quantum Materials Database", "space_group": "P-62m", "cell": {"a": 6.743, "c": 4.122}, "sites": [["Hf", "3f", 0.4081, 0, 0], ["Ir", "1a", 0, 0, 0], ["Au", "2d", "1/3", "2/3", 0.5], ["Al", "3g", 0.7591, 0, 0.5]]}}, "values": {"formation_energy_eV_per_atom": -0.813, "energy_above_hull_meV_per_atom": 0, "cohesive_energy_eV_per_atom": 5.68, "band_gap_eV": 0.0, "states_at_fermi_level_per_eV_per_atom": 0.41, "unenhanced_sommerfeld_coefficient_mJ_per_K2_per_mol_of_atoms": 0.96, "density_g_per_cm3": 12.5, "volume_Å3_per_atom": 17.75, "magnetic_order": "none", "formation_energy_with_spin_orbit_eV_per_atom": -0.849, "band_gap_with_spin_orbit_eV": 0.0, "states_at_fermi_level_with_spin_orbit_per_eV_per_atom": 0.44, "dimensions_of_bonding": 3, "is_polar": false, "nearest_neighbours_Å": {"Au–Al": 2.6, "Ir–Al": 2.61, "Hf–Ir": 2.75}, "neighbours": {"Hf": "1 Ir at 2.75 Å, 4 Au at 2.89 Å, 6 Al (2 at 3.12 and 4 at 3.15 Å) and 4 Hf at 3.51 Å", "Ir": "6 Al at 2.61 Å and 3 Hf at 2.75 Å", "Au": "3 Al at 2.60 Å and 6 Hf at 2.89 Å", "Al": "2 Au at 2.60 Å, 2 Ir at 2.61 Å, 2 Al at 2.79 Å and 6 Hf (2 at 3.12 and 4 at 3.15 Å)"}, "shortest_distances_of_other_pairs_Å": {"Au–Au": 3.87}, "lowest_mixture_of_other_formulas": [{"formula": "HfAuAl", "space_group": "P-62m", "share_of_atoms": 0.667, "formation_energy_eV_per_atom": -0.626, "structure_is_from": "our own calculations"}, {"formula": "HfIrAl", "space_group": "Pnma", "share_of_atoms": 0.333, "formation_energy_eV_per_atom": -1.016, "structure_is_from": "OQMD"}], "energy_above_that_mixture_meV_per_atom": -57}, "notes_on_the_results": {"notes": ["The relaxed crystal is itself among the listed phases, one from OQMD.", "No lower state came from starting with parallel or opposed spins."]}, "run_times": {"relaxation_and_ground_state": ["The learned potential PET-MAD, first guess at the structure, which DFT may not use (9 atoms): 14 s on 4 vCPUs (AMD EPYC).", "Our DFT code, r²SCAN single point, 11 runs: from 13 s (9 atoms, 324 k-points, light settings) to 45 s (18 atoms, 135 k-points, spin-polarised, light settings) on 4 vCPUs (AMD EPYC), summing to 4.2 min.", "Our DFT code, r²SCAN single point, 3 runs (18 atoms, spin-polarised, light settings): from 30 s (180 k-points) to 33 s (162 k-points) on 16 vCPUs (AMD EPYC), summing to 95 s.", "Our DFT code, r²SCAN relaxation (9 atoms, 324 k-points, 4 steps): 19 s on 4 vCPUs (AMD EPYC).", "Our DFT code, r²SCAN single point with band energies (9 atoms, 360 k-points, bands at 134 k-points): 13 s on 16 vCPUs (AMD EPYC).", "Our DFT code, r²SCAN single point with density of states (9 atoms, 175 k-points, 1,400-point k-mesh for the density of states): 35 s on 4 vCPUs (AMD EPYC).", "Our DFT code, r²SCAN+SOC single point with density of states (9 atoms, 175 k-points, 1,400-point k-mesh for the density of states): 30 s on 16 vCPUs (AMD EPYC).", "Together these used 58 vCPU-minutes."]}}